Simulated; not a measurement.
{"formula": "Pb3(B3O7)(NO3)", "space_group": "Pnma", "property": "relaxed structure and ground state", "method": {"name": "RPBE", "program": "dft", "in_general": "The crystal is relaxed with density functional theory in a plane-wave PAW code, using RPBE, a GGA functional, with spin. DFT starts from a learned potential's guess (PET-MAD or PET-OMat) where that lies near the starting structure, and from the starting structure too where the guess goes far. A few collinear magnetic orders are tried wherever a moment survives, and the relaxation keeps the starting symmetry unless such an order lowers it. All this is at 0 K, for perfectly ordered crystals, without zero-point energy, spin–orbit coupling, a Hubbard U or long-range dispersion forces.", "caveats": ["Spin–orbit coupling, which is left out, may narrow this gap. In our tests on 186 insulators with lead, pooled over methods from PBE and r²SCAN to hybrids and G₀W₀, it took 0.3 eV off the gap in the median, and up to 1.4."]}, "structure": {"cell": {"a": 10.934, "b": 8.355, "c": 11.71}, "sites": [["Pb", "4c", 0.2239, 0.25, 0.0525], ["Pb", "8d", 0.0767, 0.528, 0.761], ["B", "4c", 0.1626, 0.25, 0.3153], ["B", "8d", 0.1376, 0.1031, 0.5018], ["N", "4c", 0.4086, 0.25, 0.6005], ["O", "4c", 0.0543, 0.25, 0.2364], ["O", "4c", 0.1192, 0.25, 0.5591], ["O", "4c", 0.2774, 0.25, 0.2436], ["O", "4c", 0.4049, 0.25, 0.7095], ["O", "8d", 0.0871, 0.6182, 0.0468], ["O", "8d", 0.1335, 0.5362, 0.5651], ["O", "8d", 0.161, 0.101, 0.3859]], "relaxed_in": "RPBE", "starting_structure": "a measured one from the Crystallography Open Database", "before_relaxation": {"space_group": "Pnma", "cell": {"a": 10.348, "b": 7.891, "c": 11.212}, "sites": [["Pb", "4c", 0.2237, 0.25, 0.0362], ["Pb", "8d", 0.0867, 0.5191, 0.7647], ["B", "4c", 0.1539, 0.25, 0.3043], ["B", "8d", 0.1232, 0.0974, 0.4963], ["N", "4c", 0.3838, 0.25, 0.5942], ["O", "4c", 0.0437, 0.25, 0.2223], ["O", "4c", 0.1002, 0.25, 0.5538], ["O", "4c", 0.2734, 0.25, 0.2332], ["O", "4c", 0.3616, 0.25, 0.7012], ["O", "8d", 0.1024, 0.6151, 0.0377], ["O", "8d", 0.1209, 0.5484, 0.561], ["O", "8d", 0.1527, 0.0952, 0.3767]]}}, "values": {"volume_Å3_per_atom": 15.73, "density_g_per_cm3": 5.14, "formation_energy_eV_per_atom": -1.498, "band_gap_eV": 3.22, "least_direct_gap_eV": 3.22, "magnetic_order": "none"}, "measured": ["Measured at an unlisted temperature: a = 10.348 Å, b = 7.891 Å and c = 11.212 Å (Song et al., Inorganic Chemistry, 2013; COD 4335616). The relaxed volume is 16.9% larger. In the measured cell, the relaxed fractional coordinates put the farthest atom 0.46 Å from its measured place. One B atom's 4 nearest O in the measured crystal lie at a mean of 1.47 Å, and in the relaxed one the same atoms lie at a mean of 1.50 Å. Either the calculation or the measurement may be at fault, since published coordinates are often much less sure than the cell."], "notes_on_the_results": {"notes": ["Relaxed Pb₃(B₃O₇)(NO₃): space group Pnma, 68 atoms in the primitive cell, 15.73 Å³ per atom, 5.14 g/cm³", "Neighbours: Pb1 has 4 O (1 at 2.31, 2 at 2.37 and 1 at 2.84 Å) [PbO₄, all to one side, with angles of 55, 77, 98 and 112°]. Pb2 has 4 O (3 at 2.34 to 2.45 and 1 at 3.01 Å) [distorted PbO₃ trigonal pyramid; 2 more O at 3.13 to 3.18 Å]. B1 has 4 O (2 at 1.49, 1 at 1.50 and 1 at 1.51 Å). B2 has 3 O (2 at 1.38 and 1 at 1.41 Å). N has 3 O (2 at 1.27 and 1 at 1.28 Å). O1 has 1 B at 1.50 Å and 3 Pb (2 at 2.34 and 1 at 2.84 Å). O2 and O7 have 2 B at 1.38 to 1.49 Å (121 to 122° apart). O3 has 1 B at 1.51 Å and 3 Pb (1 at 2.31 and 2 at 2.45 Å). O4 has 1 N at 1.28 Å and 2 Pb at 3.01 Å. O5 has 1 N at 1.27 Å. O6 has 1 B at 1.38 Å and 2 Pb at 2.37 and 2.38 Å. The shortest Pb–B distance is 3.15 Å and Pb–Pb 3.71 Å.", "DFT ends in this structure from a learned potential's guess, which lay near the starting structure.", "Formation energy: −1.498 eV per atom, from fcc Pb (space group Fm-3m), α-rhombohedral B (space group R-3m), N₂ molecules and O₂ molecules.", "Magnetism: no moments survive from a start with parallel spins.", "Band gap (RPBE): 3.22 eV, direct, at Γ. Spin–orbit coupling, which is left out, may narrow this gap. In our tests on 186 insulators with lead, pooled over methods from PBE and r²SCAN to hybrids and G₀W₀, it took 0.3 eV off the gap in the median, and up to 1.4."]}, "run_times": {"this_calculation": ["The learned potential PET-MAD, first guess at the structure, which DFT may not use (68 atoms): 22 s on 4 vCPUs (Intel Xeon).", "RPBE single point (68 atoms, 12 k-points, spin-polarised): 32 s on 16 vCPUs (AMD EPYC).", "RPBE relaxation, 2 runs (68 atoms): 32 s (54 k-points, 2 steps) and 33 s (12 k-points, 13 steps) on 16 vCPUs.", "RPBE single point with band energies, 2 runs (68 atoms, 12 k-points): 18 s (bands at 19 k-points) and 30 s (bands at 46 k-points) on 16 vCPUs (AMD EPYC).", "Together these used 40 vCPU-minutes."]}}